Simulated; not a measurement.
{"formula": "AlTa7N8", "space_group": "Fm-3m", "property": "surface energy and work function", "of": {"face": "(3 1 1)", "terminations": ["half a plane of Ta, with N at 0.49 Å beneath it as cut", "half a plane of Ta, with N at 0.49 Å beneath it as cut"]}, "method": {"name": "r²SCAN on a slab", "program": "dft", "known_error": "In our r²SCAN tests, work functions were 0.2 eV too low on average and up to 0.7 (37 faces of 16 crystals), and five elements' mean surface energies within 21% of measurement; compounds' are untested."}, "notes": ["The surface stress is rough: in our test on one face of a metal, it went from 0.8 to 1.9 N/m with the mesh and the thickness.", "The cut leaves half of one plane on each side, and a face that ends in a whole plane can have very different values.", "The slab's two sides end in the same planes, but their atoms may lie differently, so its energy and stress are their means, and any pair of numbers has one for each.", "The slab is bare and stoichiometric. A learned potential (PET-OMat) chose its cut and starting positions, from which r²SCAN relaxed it, with its middle held. A reconstruction may have been missed, and no other thickness was tried.", "The values leave out spin–orbit coupling."], "caution": "Some of these results are doubtful; see the notes after them.", "values": {"mean_surface_energy_J_per_m2": 1.53, "work_function_eV": [3.63, 3.86], "mean_tensile_surface_stress_averaged_over_directions_N_per_m": 2.4, "outer_atoms_move_out_from_slab_middle_A": [{"Ta": -0.37}, {"Ta": -0.32}]}, "structure": {"cell": {"a": 8.722}, "sites": [["Al", "4a", 0, 0, 0], ["Ta", "4b", 0.5, 0.5, 0.5], ["Ta", "24d", 0, 0.25, 0.25], ["N", "8c", 0.25, 0.25, 0.25], ["N", "24e", 0.2285, 0, 0]], "relaxed_in": "r²SCAN", "starting_structure": "an ordered model of a disordered alloy, made by putting other elements into a structure from the Materials Project or the Crystallography Open Database and relaxing it with the learned potential PET-OMat", "slab": {"atoms": 64, "thickness_A": 10.5, "surface_cell": {"a": 6.17, "b": 10.68, "gamma": 106.8}}}, "ground_state": {"method": "r²SCAN", "program": "dft", "energy_above_hull_meV_per_atom": 373, "magnetic_order": "none"}, "notes_on_the_results": {"notes": ["Relaxing moves Al atoms by up to 1.0 Å, so the values are of a face that has rearranged, and may no longer end as it was cut.", "Relaxed in a learned potential, the crystal itself gains a little by distorting, which may have lowered this surface energy by up to 0.12 J/m².", "The cut breaks 33.3 Ta–Ta (3.08 Å), 28.5 Ta–N (2.18 to 2.37 Å), 11.1 Al–Ta (3.08 Å) and 3.2 Al–N (1.99 Å) bonds per nm², for the two new faces together.", "Another cut of this face gives 1.67 J/m², as the mean of its two sides."]}, "run_times": {"this_property": ["The learned potential PET-OMat, first guess at the structure, which DFT may not use (16 atoms): 7 s on 4 vCPUs (Intel Xeon).", "The learned potential PET-OMat, screening and relaxations of candidate slabs, 4 runs (at most 112 atoms): from 45 s (1 face) to 3.0 min (7 faces) on 16 vCPUs, summing to 6.0 min.", "r²SCAN relaxation in a fixed cell, 5 runs (cell with vacuum): from 2.6 min (64 atoms, 30 k-points, 12 steps) to 15 min (96 atoms, 18 k-points, 27 steps) on 16 vCPUs, summing to 30 min.", "r²SCAN single point, 7 runs: from 54 s (16 atoms, 1,188 k-points) to 4.2 min (96 atoms, 36 k-points, cell with vacuum) on 16 vCPUs, summing to 17 min.", "r²SCAN single point (16 atoms, 1,386 k-points): 2.3 min on 4 vCPUs (AMD EPYC).", "Together these used 14 vCPU-hours.", "These runs were for 5 cuts of its faces together."]}}